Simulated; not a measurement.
{"formula": "WNiRhPt", "space_group": "I-4m2", "property": "relaxed structure and formation energy", "method": {"name": "r²SCAN", "program": "dft", "known_error": "On alloys and other crystals with few anions or none in our tests, it missed measured formation enthalpies by 0.05 eV per atom and volumes by 1.5% on average. Its competing phases and elements may have used any of our builds. Put on one zero, their energies agreed within 0.13 meV per atom in nine of ten, but about one magnetic run in fifty ended in another state."}, "notes": ["A learned potential took the relaxation's first steps, and DFT finished it. No distortion of lower symmetry was looked for, except any that an order of spins or orbitals brings, so the crystal may be unstable against one.", "The values with spin–orbit coupling rest on a further run, with no atom moved. All the others leave it out.", "The hull is built from a list of measured and predicted phases of these elements, in the same method. Most of those were relaxed by a learned potential and then loosely by DFT, which in a few left the potential's cell as it was.", "In our tests the cohesive energies of 22 transition metals missed by 0.4 eV per atom on average, and a compound carries its elements' errors in proportion.", "The states at the Fermi level are averaged over about 0.1 eV.", "The formation energy is relative to bcc W, ferromagnetic fcc Ni, fcc Rh and fcc Pt.", "Our list of phases has no other structure of this formula, so none was compared."], "values": {"formation_energy_eV_per_atom": -0.253, "energy_above_hull_meV_per_atom": 0, "cohesive_energy_eV_per_atom": 6.19, "band_gap_eV": 0.0, "states_at_fermi_level_per_eV_per_atom": 0.55, "unenhanced_sommerfeld_coefficient_mJ_per_K2_per_mol_of_atoms": 1.3, "density_g_per_cm3": 16.38, "volume_Å3_per_atom": 13.7, "magnetic_order": "none", "formation_energy_with_spin_orbit_eV_per_atom": -0.249, "band_gap_with_spin_orbit_eV": 0.0, "states_at_fermi_level_with_spin_orbit_per_eV_per_atom": 0.54, "dimensions_of_bonding": 3, "is_polar": false, "nearest_neighbours_Å": {"Ni–Rh": 2.68, "W–Pt": 2.68, "W–Rh": 2.68}, "neighbours": {"W": "4 Rh at 2.68 Å, 4 Pt at 2.68 Å and 4 Ni at 2.69 Å [cuboctahedron]", "Ni": "4 Rh at 2.68 Å, 4 Pt at 2.68 Å and 4 W at 2.69 Å [cuboctahedron]", "Rh": "4 W at 2.68 Å, 4 Ni at 2.68 Å and 4 Pt at 2.69 Å [cuboctahedron]", "Pt": "4 W at 2.68 Å, 4 Ni at 2.68 Å and 4 Rh at 2.69 Å [cuboctahedron]"}, "shortest_distances_of_other_pairs_Å": {"W–W": 3.81, "Ni–Ni": 3.81, "Rh–Rh": 3.81, "Pt–Pt": 3.81}, "lowest_mixture_of_other_formulas": [{"formula": "WNiRh2", "space_group": "Pmmn", "share_of_atoms": 0.5, "formation_energy_eV_per_atom": -0.228, "structure_is_from": "Alexandria"}, {"formula": "W2Ni3Pt4", "space_group": "C2/m", "share_of_atoms": 0.375, "formation_energy_eV_per_atom": -0.249, "structure_is_from": "Alexandria"}, {"formula": "WPt2", "space_group": "Immm", "share_of_atoms": 0.125, "formation_energy_eV_per_atom": -0.348, "structure_is_from": "the Materials Project"}], "energy_above_that_mixture_meV_per_atom": -2}, "structure": {"cell": {"a": 3.809, "c": 7.551}, "sites": [["W", "2a", 0, 0, 0], ["Ni", "2b", 0, 0, 0.5], ["Rh", "2c", 0, 0.5, 0.25], ["Pt", "2d", 0, 0.5, 0.75]], "relaxed_in": "r²SCAN", "before_relaxation": {"source": "a calculated one from the Alexandria database", "space_group": "I-4m2", "cell": {"a": 3.846, "c": 7.627}, "sites": [["W", "2a", 0, 0, 0], ["Ni", "2b", 0, 0, 0.5], ["Rh", "2c", 0, 0.5, 0.25], ["Pt", "2d", 0, 0.5, 0.75]]}}, "notes_on_the_results": {"notes": ["The relaxed crystal is itself among the listed phases, one from Alexandria.", "No lower state came from starting with parallel or opposed spins."]}, "run_times": {"relaxation_and_ground_state": ["The learned potential PET-OMat, first guess at the structure, which DFT may not use (4 atoms): 9 s on 4 vCPUs (AMD EPYC).", "r²SCAN single point, 8 runs: from 6 s (4 atoms, 600 k-points, light settings) to 31 s (8 atoms, 300 k-points, spin-polarised, light settings) on 4 vCPUs (AMD EPYC), summing to 1.9 min.", "r²SCAN relaxation (4 atoms, 800 k-points, 5 steps): 8 s on 4 vCPUs (AMD EPYC).", "r²SCAN relaxation (4 atoms, 3,888 k-points, 4 steps): 13 s on 16 vCPUs (AMD EPYC).", "r²SCAN single point with band energies (4 atoms, 800 k-points, bands at 301 k-points): 15 s on 4 vCPUs (AMD EPYC).", "r²SCAN single point with density of states (4 atoms, 15×15×15 k-mesh): 24 s on 4 vCPUs (AMD EPYC).", "r²SCAN+SOC single point with density of states (4 atoms, 15×15×15 k-mesh): 37 s on 16 vCPUs (AMD EPYC).", "Together these used 25 vCPU-minutes."]}}